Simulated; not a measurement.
{"step": "SiCl* → Cl* + Si*", "face": "Mo₅Si₃(110)", "about": "Part of a network of reactions for the thermal atomic layer deposition of Mo5Si3 on itself. The slab was cut from the crystal at rev-vdW-DF2's lattice (a = 9.661, c = 4.905 Å), and is 6.8 Å thick, with its lowest 39% of atoms held and Si outermost. In rev-vdW-DF2 it had the lowest surface energy of 18 endings of 3 low-index faces that aren't polar, each in its smallest cell, at chemical potentials midway between those of the film's equilibria with its two neighbouring solids. In rev-vdW-DF2's tests of this slab with Cl, CO and an adatom, a finer k-mesh than the energies' moved an energy of adsorption by up to 0.01 eV (0.7%), a wider cell (where the site was the same) by 0.010 eV (0.5%), and more held layers by 0.11 eV (5.8%), where the percentages are of those energies' mean size.", "method": "Plane-wave PAW DFT in our DFT code. rev-vdW-DF2 made the structures and vibrations, from starts that learned potentials proposed, and r²SCAN+rVV10, optB88-vdW and RPBE are single points on those structures. optB88-vdW is close kin to rev-vdW-DF2, so their agreement shows little, and RPBE has no dispersion, so it binds large fragments too weakly. A star marks what is adsorbed. Each fragment is alone in its cell on a clean face, where a film that grows is crowded and rough. Energies are electronic, with no zero-point energy unless they say so. The slab is Mo30Si24, with its lowest 21 atoms held, in a cell of 1.01 nm² by 22.5 Å, with a dipole correction. Its k-mesh is 2×2 shifted for structures and 3×3 for energies, which are extrapolated from a Gaussian smearing of 0.2 eV. Each energy had a search for lower electronic states. rev-vdW-DF2's also tested for a magnet, and the other methods have spin only where it found one. Wavenumbers are with the slab held still, so by the reduced mass the stretch of a bond to one of its atoms is too low, by up to about half where that atom is much the lighter. Reactants and products are each at their lowest found, and apart, from runs that aren't among those timed here. Atoms count as bonded within 1.22 times the sum of their covalent radii plus 0.1 Å, and hollows of different stacking aren't told apart.", "search": "The learned potential PET-MAD began 18 scans and 40 guesses with the bonds half made, and refined the lowest, which it also tried at 24 other places. Another learned potential climbed from 32 copies of the lowest tops. DFT tried 4 of the lowest paths, and a lower one may exist. Moves between sites and conformers are taken to be faster than the step. One calculator jumped between all these structures, which is the likely cause of any warning on its trajectory's energy.", "known_errors": ["Against 15 barriers of small molecules on Ru, Rh, Ir and NiAl, derived from measurements (three are those of functionals that match molecular beams, one of them RPBE), the mean absolute error was 0.41 eV (46% of the mean size) in rev-vdW-DF2, 0.50 (55%) in r²SCAN+rVV10, 0.35 (39%) in optB88-vdW and 0.16 (18%) in RPBE. On average rev-vdW-DF2 put the 7 from the gas 0.56 eV (77%) too low, the 5 splittings on the surface 0.29 eV (31%) too low and the 3 recombinations 0.28 eV (22%) too high. In rev-vdW-DF2, 29 differences between them of over 0.2 eV (0.87 on average) were 58% off, and 86% had the right sign. So rev-vdW-DF2 missed our pass mark (0.2 eV and 25%, with differences under 50% off and 85% right in sign). RPBE met it. Trends between faces are barely tested. No measured case had a halogen, a precursor or a large ligand, or was on Mo or a silicide.", "A random 162 steps were searched again on PET-MAD alone, about three times as hard and from another seed. In rev-vdW-DF2 its top was over 0.1 eV lower (about 14% of a typical barrier) in 24, and that much higher in 11. Only 10 of the lower ones were converged saddles that lead to the products, and those were at most 0.5 eV lower.", "As a test of the program alone, VASP made r²SCAN+rVV10 single points on the same structures for 1099 steps of smaller fragments without spin. Its barriers differed from our DFT code's by a mean 0.004 eV (0.6% of their mean size), and by at most 0.03."], "outcome": "The top is a saddle that was converged on DFT's forces, with a negative curvature along its mode. DFT relaxations from its two sides gave the structures before and after it. Those could stop at 0.05 eV/Å, so either may be a shelf and no true minimum. The saddle's mode hardly changes the reacting Si–Cl distance, so it's mainly another motion, such as a turn, a slide or an approach to the slab.", "top_above_the_reactants_eV": {"rev-vdW-DF2": 0.93, "r²SCAN+rVV10": 1.09, "optB88-vdW": 0.94, "RPBE": 0.93, "range": "0.16 eV, 16% of their mean size (0.16 eV without RPBE)"}, "reaction_energy_eV": {"rev-vdW-DF2": -0.14, "r²SCAN+rVV10": -0.13, "optB88-vdW": -0.09, "RPBE": 0.01, "range": "0.15 eV, of values near zero (0.05 eV without RPBE)", "signs": "too near zero to tell"}, "rates": {"about": "By transition-state theory, at kT/h over the highest in free energy of the top and the two sides, with no tunnelling, diffusion or count of equivalent paths. Where two fragments meet, a constant is per site, and is to be multiplied by both coverages. The adsorbate's atoms vibrate harmonically on a rigid slab, with imaginary modes and those under 50 cm⁻¹ raised to that, which understates the entropy of what is loosely bound.", "°C": [200, 300, 400], "forward": {"rev-vdW-DF2_zero_point_change_to_the_top_eV": -0.02, "rev-vdW-DF2_prefactor_over_the_top_at_300_°C_per_s": "3.7e+12", "log10_rate_constant_per_s": {"rev-vdW-DF2": [2.8, 4.6, 5.8], "r²SCAN+rVV10": [1.2, 3.2, 4.6], "optB88-vdW": [2.7, 4.5, 5.7], "RPBE": [2.9, 4.6, 5.8], "range": [1.7, 1.4, 1.2], "range_without_RPBE": [1.6, 1.4, 1.2]}}, "backward": {"rev-vdW-DF2_zero_point_change_to_the_top_eV": -0.01, "rev-vdW-DF2_prefactor_over_the_top_at_300_°C_per_s": "1.0e+13", "log10_rate_constant_per_s": {"rev-vdW-DF2": [1.7, 3.7, 5.1], "r²SCAN+rVV10": [0.1, 2.4, 4.0], "optB88-vdW": [2.2, 4.1, 5.4], "RPBE": [3.4, 5.1, 6.3], "range": [3.3, 2.7, 2.3], "range_without_RPBE": [2.1, 1.7, 1.4]}}}, "in_rev-vdW-DF2": {"apart": {"SiCl*": "Si to 2 Mo and 1 Si", "Cl*": "Cl to 2 Mo", "Si*": "Si to 3 Mo and 3 Si"}, "along_the_path": {"before": {"eV_against_the_top_on_the_structures_mesh": -0.34, "parting_Si1–Cl2_Å": 2.08, "bonded": "Si to 3 Mo and 3 Si"}, "top": {"eV_against_the_top_on_the_structures_mesh": 0.0, "parting_Si1–Cl2_Å": 2.17, "bonded": "Si to 1 Mo and 2 Si"}, "after": {"eV_against_the_top_on_the_structures_mesh": -1.09, "parting_Si1–Cl2_Å": 3.23, "bonded": "Si to 3 Mo and 3 Si; Cl to 2 Mo"}}, "at_the_top": {"bonds_to_the_slab_Å": {"Si1–Si(s)": [2.46, 2.48], "Si1–Mo(s)": [2.9]}, "own_bonds_Å": {"Si1–Cl2": 2.17}, "bader_charge_e": -0.14, "bader_charges_e": {"Si1": 0.58, "Cl2": -0.72}, "work_function_eV": {"clean": 4.92, "with_it": 5.17}, "d_band_centre_of_the_bonded_atoms_when_clean_eV": -0.32, "largest_move_of_a_slab_atom_Å": 0.06, "wavenumbers_cm-1": "37i 53 83 182 245 396", "structure_Å": "Si1 0.00 0.00 1.14; Cl2 -0.62 1.65 2.40; Si(s) 1.31 0.62 -0.86; Mo(s) -1.42 1.33 -1.01; Si(s) -1.93 -1.06 0.05"}}, "run_times": ["a search for a fragment's poses with the learned potential PET-MAD (56 atoms): 152 s on 16 vCPUs (AMD EPYC).", "a search for a step's saddles with the learned potential PET-MAD (56 atoms): 693 s on 16 vCPUs (Intel Xeon).", "rev-vdW-DF2 search for a saddle and its ends in our DFT code, with the learned potential PET-MAD choosing the steps, 2 runs (56 atoms): 455 to 816 s each on 16 vCPUs (AMD EPYC, Intel Xeon).", "rev-vdW-DF2 relaxation of a slab in our DFT code (54 atoms): 20 s on 16 vCPUs (AMD EPYC).", "rev-vdW-DF2 single point on a slab in our DFT code, with a search for lower electronic states, 3 runs (54 to 56 atoms): 14 to 442 s each on 16 vCPUs (AMD EPYC, Intel Xeon).", "r²SCAN+rVV10 single point on a slab in our DFT code, with a search for lower electronic states, 2 runs (54 to 56 atoms): 77 to 105 s each on 16 vCPUs (AMD EPYC, Intel Xeon).", "optB88-vdW single point on a slab in our DFT code, with a search for lower electronic states, 2 runs (54 to 56 atoms): 19 to 25 s each on 16 vCPUs (AMD EPYC).", "RPBE single point on a slab in our DFT code, with a search for lower electronic states, 2 runs (54 to 56 atoms): 16 to 42 s each on 16 vCPUs (AMD EPYC, Intel Xeon).", "searches for saddles and their ends with a learned potential, and not DFT (56 atoms): 13 s on one shared H100.", "rev-vdW-DF2 force constants of an adsorbate by finite differences in our DFT code (56 atoms): 137 s on 16 vCPUs (AMD EPYC)."]}